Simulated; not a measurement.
{"formula": "Na3Ca2PaSe6", "space_group": "C2/m", "property": "effective masses", "method": {"name": "r²SCAN+rVV10 without spin–orbit coupling or phonons, as the bare bands' conductivity masses, averaged over each edge's carriers at 300 K", "program": "The DFT code and BoltzTraP2 26.3.1"}, "notes": ["A carrier's mass is the harmonic mean over directions.", "The distance to the next band is the least at one k-point, among the states within 0.1 eV of the edge.", "A density-of-states mass gives the effective density of states at 300 K, and can lie under the conductivity mass where a band isn't parabolic.", "Values are capped at 50 mₑ. A heavier mass is only rough, and the interpolation's noise can make it far too light.", "In reality an actinide's 5f bands are much changed by spin–orbit coupling and by correlation, which are left out, so the figures for any edge that is made of them are only a rough guide.", "Coordinates of k are in the reciprocal axes of the conventional cell.", "The remaining notes are on the crystal's structure and ground state.", "Few compounds of Pa have been made, so a missing competing phase is likelier than usual.", "The gap in r²SCAN+rVV10 is typically 20 to 30% too narrow, by our tests.", "With spin–orbit coupling a gap in r²SCAN+rVV10 is usually too narrow, so it needn't be nearer the real one than the gap without."], "caution": "Some of these results are doubtful; see the notes after them.", "values": {"electron_mass_mₑ": "over 50", "electron_masses_by_direction_mₑ": {"at 7° from a": "over 50", "along b": "over 50", "at 7° from the normal to the ab plane": "over 50"}, "electron_density_of_states_mass_mₑ": 23, "effective_density_of_conduction_states_at_300_K_per_cm3": 2.8e+21, "conduction_bottom_at": "zone-boundary point k = (0, 1, 0.5)", "distance_to_the_next_conduction_band_eV": 0.14, "hole_mass_mₑ": 2.2, "hole_masses_by_direction_mₑ": {"at 8° from [101]": 1.7, "along b": 2.4, "at 8° from [10−1]": 2.7}, "hole_density_of_states_mass_mₑ": 5.9, "effective_density_of_valence_states_at_300_K_per_cm3": 3.6e+20, "valence_top_at": "near k = (0.29, 0.34, −0.18)", "distance_to_the_next_valence_band_eV": 0.05}, "structure": {"cell": {"a": 7.218, "b": 12.5, "c": 7.239, "beta": 109.48}, "sites": [["Na", "2a", 0, 0, 0], ["Na", "4g", 0, 0.3301, 0], ["Ca", "4h", 0, 0.1665, 0.5], ["Pa", "2d", 0, 0.5, 0.5], ["Se", "4i", 0.2613, 0, 0.7323], ["Se", "8j", 0.2368, 0.3413, 0.7346]], "relaxed_in": "r²SCAN+rVV10", "starting_structure": "a calculated one from the Alexandria database"}, "ground_state": {"method": "r²SCAN+rVV10", "program": "dft", "energy_above_hull_meV_per_atom": 0, "magnetic_order": "none"}, "notes_on_the_results": {"notes": ["Electrons, whose edge lies at the zone-boundary point k = (0, 1, 0.5): 66 mₑ at 7° from a, 70 along b and 180 at 7° from the normal to the ab plane, with a harmonic mean of 86. Their density-of-states mass, with all bands and valleys, is 23.0 mₑ. At the edge's own wavevector, the next band lies 0.29 eV higher. Among the states within 0.1 eV of the edge, that vertical distance falls to about 0.14 eV."], "on_the_method": {"known_error": "We have no test on bands as narrow as its electrons', whose masses depend strongly on the functional, and whose real carriers often hop as small polarons."}}, "run_times": {"this_property": ["r²SCAN+rVV10 single point with band energies, 5 runs (12 atoms, 32 k-points): from 12 s (bands at 60 k-points) to 31 s (bands at 320 k-points) on 16 vCPUs (Intel Xeon), summing to 1.7 min.", "r²SCAN+rVV10 single point with band energies (12 atoms, 32 k-points, bands at 1 k-point): 11 s on 4 vCPUs (Intel Xeon).", "BoltzTraP2, band interpolation and Boltzmann transport (12 atoms, 10 bands, 564 irreducible k-points): 7 s on 4 vCPUs (Intel Xeon).", "Together these used 29 vCPU-minutes."]}}